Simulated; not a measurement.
{"formula": "AlOF", "space_group": "Pmmn", "property": "relaxed structure and formation energy", "method": {"name": "r²SCAN+rVV10", "program": "dft", "known_error": "On layered crystals in our tests, it missed measured formation enthalpies by 0.08 eV per atom and volumes by 1.9% on average; but in 131 F-rich crystals, r²SCAN+rVV10, mostly without a U, made every volume smaller than the measured one, by 6% on average. Its competing phases and elements may have used any of our builds. Put on one zero, their energies agreed within 0.13 meV per atom in nine of ten, but about one magnetic run in fifty ended in another state."}, "notes": ["The hull is built from a list of measured and predicted phases of these elements, in the same method. Most of those were relaxed by a learned potential and then loosely by DFT, which in a few left the potential's cell as it was.", "The formation energy is relative to fcc Al, O₂ molecules and F₂ molecules.", "The gap in r²SCAN+rVV10 is typically 20 to 30% too narrow, by our tests."], "structure": {"origin_choice": 2, "cell": {"a": 2.84, "b": 3.638, "c": 5.653}, "sites": [["Al", "2a", 0.25, 0.25, 0.1479], ["O", "2b", 0.25, 0.75, 0.0878], ["F", "2b", 0.25, 0.75, 0.6483]], "relaxed_in": "r²SCAN+rVV10", "before_relaxation": {"source": "a calculated one from the Alexandria database", "space_group": "Pmmn", "origin_choice": 2, "cell": {"a": 2.871, "b": 3.678, "c": 6.307}, "sites": [["Al", "2a", 0.25, 0.25, 0.1341], ["O", "2b", 0.25, 0.75, 0.079], ["F", "2b", 0.25, 0.75, 0.68]]}}, "values": {"formation_energy_eV_per_atom": -3.535, "energy_above_hull_meV_per_atom": 73, "cohesive_energy_eV_per_atom": 6.03, "band_gap_eV": 6.6, "gap_is_direct": true, "least_direct_gap_eV": 6.6, "density_g_per_cm3": 3.52, "volume_Å3_per_atom": 9.73, "magnetic_order": "none", "dimensions_of_bonding": 2, "is_polar": false, "nearest_neighbours_Å": {"Al–F": 1.83, "Al–O": 1.85}, "neighbours": {"Al": "2 F at 1.83 Å and 4 O (2 at 1.85 and 2 at 1.95 Å) [AlF₂O₄ octahedron, angles 82 to 102°]", "O": "4 Al (2 at 1.85 and 2 at 1.95 Å)", "F": "2 Al at 1.83 Å (102° apart)"}, "shortest_distances_of_other_pairs_Å": {"Al–Al": 2.84}, "lowest_mixture_of_other_formulas": [{"formula": "Al2O3", "space_group": "R-3c", "share_of_atoms": 0.556, "formation_energy_eV_per_atom": -3.369, "structure_is_from": "the Materials Project"}, {"formula": "AlF3", "space_group": "R-3c", "share_of_atoms": 0.444, "formation_energy_eV_per_atom": -3.908, "structure_is_from": "the Materials Project"}], "energy_above_that_mixture_meV_per_atom": 73}, "notes_on_the_results": {"notes": ["DFT reaches this structure both by itself and after a learned potential has taken the relaxation's first steps. No distortion of lower symmetry was looked for, except any that an order of spins or orbitals brings, so the crystal may be unstable against one.", "Through its 4 O and 2 F, Al shares edges with 6 Al, and corners with 2 Al (Al–O–Al 159°).", "The strongest bonds, judged by their lengths, form layers, and the shortest contact between those is F–F at 2.85 Å.", "Another structure of this formula, one from the Materials Project in space group Pnma, lies 30 meV per atom below the crystal. That structure has a formation energy of −3.565 eV per atom and 10.2 Å³ per atom, and is listed with 36 atoms in its primitive cell. On its own mesh of k-points, that structure's gap is 6.3 eV in r²SCAN+rVV10.", "No moments survive from a start with parallel spins.", "The band gap is direct, at Γ. The valence bands are as high at the zone-boundary point k = (0, 0, 0.5), to within 0.01 eV. Here k is in the reciprocal axes of the conventional cell."]}, "run_times": {"relaxation_and_ground_state": ["The learned potential PET-MAD, first guess at the structure, which DFT may not use (6 atoms): 14 s on 4 vCPUs (AMD EPYC).", "r²SCAN+rVV10 single point, 2 runs (6 atoms, spin-polarised): 7 s (144 k-points) and 8 s (120 k-points) on 4 vCPUs.", "r²SCAN+rVV10 relaxation, 3 runs (6 atoms): from 8 s (108 k-points, 4 steps) to 11 s (144 k-points, 9 steps) on 4 vCPUs, summing to 29 s.", "r²SCAN+rVV10 relaxation (6 atoms, 630 k-points, 2 steps): 4 s on 16 vCPUs (AMD EPYC).", "r²SCAN+rVV10 single point with band energies, 2 runs (6 atoms, 144 k-points): 6 s (bands at 15 k-points) and 7 s (bands at 170 k-points) on 4 vCPUs.", "Together these used 5.8 vCPU-minutes."]}}